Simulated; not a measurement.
{"material": "amorphous Sc₂O₃ on monolayer WS₂", "family": "amorphous insulators on monolayer channels", "design": {"channel": "WS2", "host": "Sc", "guest": null, "share": 0.3, "nitrogen": 0}, "what": "one periodic stack of amorphous Sc₂O₃ and monolayer WS₂, with two interfaces", "formula": "Sc46W12H8O73S24", "method": "A stack is periodic, with one perfect trigonal prismatic sheet of 12 formula units between the two faces of a film of the insulator. The film was melted and quenched alone by the learned potential PET-MAD, with every mass set to 25 u, and four hydrogens on each face, which extra anions balance (two H₂O in an oxide). Restraints kept it within 21 Å, the anions apart, and each hydrogen on an anion near its face. That potential, with D3's dispersion, laid the sheet on the film and set the stack's height. Then r²SCAN+rVV10 relaxed its atoms for up to about eight steps at Γ, and r²SCAN at one other k-point lined up the sheet and the film's middle by the potentials at their atoms. The insulator's edges are medians over 6 cells of the glass alone, which PET-MAD quenched and r²SCAN relaxed. They are from PBE0 with 1/ε∞ of exact exchange, in one snapshot of PET-MAD's zero-point and 300 K vibrations. The sheet is cut from the 2H crystal, as r²SCAN+rVV10 relaxes that. Its edges are the free sheet's in HSE06, each moved as spin–orbit coupling moves r²SCAN's. The code is our DFT code, but for the crystal, the spin–orbit shifts and the glass's ε∞, which are VASP's.", "check_against_measurements": {"summary": "This method failed its check, against 20 barriers for holes by photoemission on MoS₂ and WS₂ of one or more layers. A change of insulator was 1.31 eV off (root mean square), where 0.5 was allowed and predicting no change gives 1.28. The values were 1.0 eV off, and the worst, one each of TiO₂ and ZnO, 2.5 eV. Three changes of channel on silica were 0.95 eV off, against 0.57. Six conduction edges by internal photoemission were from 0.4 eV too low to 1.4 eV too high. These figures are from before hydrogen was tethered to the anions in the melt. The channel's gap, which the barrier for electrons subtracts, is unchecked, as are the density, the permittivity and the bonds.", "properties": {}}, "caveats": ["The barriers rest on the dipoles of the film's faces, which the potential and the assumed amount of hydrogen set, and the standard errors leave that out. The potential feels no long-range field, and nothing keeps a film unpolarised. So a stack's barriers are for the film's middle, between faces whose own can differ by 2 eV. An insulator that is grown on a sheet may meet it quite differently, and its screening of the sheet's gap isn't included.", "A stack has a gap if r²SCAN gives it over 0.3 eV at its one k-point. The others are averaged in, and the mean is unsound if they are the majority.", "By our own rule, a cell is partly crystallised if its cations' strongest Bragg peak is over half a perfect crystal's. Glassy ones have 0.15 to 0.4 of it, and some lie between.", "The hybrid's gaps of these glasses can miss those of real films by about 2 eV either way. Silica's is 9.9 eV against a measured 8.9 (Afanas'ev and Stesmans, 2000).", "The quick quench leaves defects in some films, such as molecules of water, or silicon with under four anions."], "this_stack": {"electron_barrier_ev": 2.459, "hole_barrier_ev": 1.228, "r2scan_gap_at_one_k_point_ev": 2.406}, "mean_of_all_stacks": {"electron_barrier_ev": 2.327, "hole_barrier_ev": 1.36, "percent_with_a_gap": 100.0}, "partly_crystallised": false, "strongest_bragg_peak_of_the_cations": 0.342, "closest_pair_across_without_hydrogen": {"atoms": "S–O", "angstrom": 2.97}, "hydrogens_on_no_anion": 0, "oxygens_with_two_or_more_hydrogens": 0, "quench_ps": 15.3, "structure_from_learned_potential": {"lattice_angstrom": [[10.97, 0.0, 0.0], [-5.485, 9.5, 0.0], [0.0, 0.0, 23.386]], "sites_fractional": [["W", 0.1619, 0.6877, 0.0587], ["S", 0.8316, 0.3549, 0.9921], ["S", 0.8287, 0.353, 0.1257], ["W", 0.3297, 0.0219, 0.0576], ["S", 0.995, 0.6855, 0.9915], ["S", 0.996, 0.6877, 0.1254], ["W", 0.1631, 0.1871, 0.0594], ["S", 0.8291, 0.853, 0.9914], ["S", 0.8294, 0.8538, 0.1249], ["W", 0.3305, 0.5204, 0.0598], ["S", 0.9982, 0.1885, 0.9924], ["S", 0.9954, 0.1859, 0.126], ["W", 0.4968, 0.8537, 0.0571], ["S", 0.1627, 0.5207, 0.9944], ["S", 0.1633, 0.5223, 0.1262], ["W", 0.4959, 0.3528, 0.0598], ["S", 0.1624, 0.0216, 0.9916], ["S", 0.1627, 0.0195, 0.1251], ["W", 0.6627, 0.6869, 0.0586], ["S", 0.33, 0.3535, 0.9933], ["S", 0.3295, 0.3537, 0.1269], ["W", 0.8296, 0.0205, 0.0581], ["S", 0.495, 0.6845, 0.9915], ["S", 0.4974, 0.6894, 0.125], ["W", 0.6627, 0.1869, 0.058], ["S", 0.3284, 0.853, 0.991], ["S", 0.3299, 0.8559, 0.1229], ["W", 0.8295, 0.52, 0.0592], ["S", 0.4966, 0.1886, 0.9915], ["S", 0.4963, 0.1855, 0.1254], ["W", 0.9959, 0.8535, 0.0581], ["S", 0.6617, 0.5181, 0.993], ["S", 0.6635, 0.5215, 0.126], ["W", 0.9958, 0.3528, 0.0597], ["S", 0.6638, 0.0211, 0.9902], ["S", 0.6619, 0.0195, 0.1244], ["O", 0.7334, 0.4855, 0.7801], ["Sc", 0.6417, 0.314, 0.3737], ["O", 0.6927, 0.2912, 0.7003], ["O", 0.3943, 0.0682, 0.6129], ["Sc", 0.0679, 0.1503, 0.3718], ["Sc", 0.4275, 0.7177, 0.6446], ["Sc", 0.9576, 0.4795, 0.3299], ["Sc", 0.2854, 0.7704, 0.5233], ["O", 0.0852, 0.6145, 0.5167], ["Sc", 0.021, 0.8285, 0.7472], ["O", 0.9825, 0.9776, 0.4699], ["Sc", 0.7133, 0.1171, 0.6967], ["O", 0.9215, 0.4735, 0.6276], ["O", 0.5079, 0.6112, 0.2706], ["O", 0.8299, 0.684, 0.6056], ["Sc", 0.0213, 0.1947, 0.7611], ["O", 0.0318, 0.6795, 0.2988], ["O", 0.1981, 0.3969, 0.8852], ["Sc", 0.7529, 0.1059, 0.8333], ["O", 0.8214, 0.5149, 0.5206], ["O", 0.7428, 0.6336, 0.8694], ["O", 0.5353, 0.943, 0.6675], ["O", 0.1704, 0.3323, 0.4309], ["Sc", 0.2791, 0.0912, 0.3291], ["O", 0.2469, 0.9213, 0.7593], ["O", 0.5639, 0.7264, 0.7171], ["O", 0.0447, 0.022, 0.7658], ["O", 0.469, 0.8035, 0.5576], ["Sc", 0.6488, 0.9842, 0.5791], ["O", 0.2263, 0.7369, 0.6109], ["O", 0.3323, 0.9415, 0.3363], ["O", 0.2308, 0.2554, 0.3096], ["O", 0.4533, 0.4733, 0.511], ["O", 0.81, 0.0747, 0.7565], ["Sc", 0.0082, 0.6678, 0.5866], ["Sc", 0.8094, 0.5247, 0.6964], ["O", 0.0375, 0.4835, 0.4123], ["O", 0.2901, 0.1685, 0.519], ["O", 0.3537, 0.7115, 0.8227], ["Sc", 0.8903, 0.8991, 0.5537], ["Sc", 0.1521, 0.9645, 0.4663], ["Sc", 0.4153, 0.4326, 0.7178], ["O", 0.235, 0.3048, 0.7619], ["Sc", 0.6701, 0.6745, 0.793], ["O", 0.6488, 0.854, 0.8316], ["O", 0.0606, 0.9745, 0.3313], ["O", 0.7213, 0.7228, 0.4999], ["O", 0.4317, 0.5063, 0.3791], ["O", 0.6362, 0.1232, 0.3996], ["Sc", 0.1859, 0.7076, 0.7846], ["O", 0.3234, 0.2668, 0.6465], ["O", 0.8146, 0.7241, 0.7285], ["O", 0.4762, 0.5245, 0.7957], ["O", 0.7559, 0.2963, 0.845], ["O", 0.0119, 0.2915, 0.6844], ["O", 0.3648, 0.7264, 0.3615], ["O", 0.1544, 0.5202, 0.3085], ["Sc", 0.2381, 0.1111, 0.7362], ["O", 0.9164, 0.2985, 0.5174], ["Sc", 0.5121, 0.2628, 0.6529], ["Sc", 0.1142, 0.4424, 0.4918], ["O", 0.592, 0.3343, 0.5745], ["O", 0.8141, 0.5145, 0.3804], ["O", 0.7812, 0.1723, 0.6164], ["O", 0.86, 0.0831, 0.3993], ["Sc", 0.4538, 0.9241, 0.3979], ["Sc", 0.2978, 0.8959, 0.6711], ["O", 0.4862, 0.2777, 0.3203], ["O", 0.7795, 0.3, 0.3139], ["Sc", 0.6136, 0.2655, 0.7815], ["O", 0.6065, 0.9228, 0.3108], ["Sc", 0.9889, 0.2348, 0.6016], ["Sc", 0.9462, 0.771, 0.3465], ["Sc", 0.4177, 0.4099, 0.3041], ["O", 0.3516, 0.9457, 0.4722], ["Sc", 0.7659, 0.1181, 0.3309], ["Sc", 0.2423, 0.5213, 0.3829], ["O", 0.7694, 0.9868, 0.5129], ["O", 0.5791, 0.0614, 0.7804], ["O", 0.167, 0.3967, 0.5675], ["O", 0.4447, 0.2464, 0.7408], ["Sc", 0.2432, 0.7381, 0.2984], ["Sc", 0.1095, 0.507, 0.6852], ["O", 0.1184, 0.4953, 0.7708], ["O", 0.0883, 0.8755, 0.5501], ["O", 0.7602, 0.769, 0.3632], ["Sc", 0.358, 0.3232, 0.4487], ["Sc", 0.6988, 0.7187, 0.6579], ["Sc", 0.5609, 0.7236, 0.349], ["Sc", 0.7782, 0.1407, 0.4667], ["O", 0.5783, 0.8243, 0.4293], ["Sc", 0.9426, 0.5838, 0.4504], ["Sc", 0.8473, 0.5235, 0.8479], ["O", 0.9645, 0.1869, 0.3028], ["Sc", 0.782, 0.3352, 0.5667], ["Sc", 0.4722, 0.1602, 0.5146], ["Sc", 0.4998, 0.8433, 0.7636], ["O", 0.0135, 0.6957, 0.8211], ["O", 0.3162, 0.7385, 0.7136], ["O", 0.3059, 0.5099, 0.6661], ["O", 0.3933, 0.7864, 0.2402], ["O", 0.245, 0.1298, 0.4076], ["O", 0.0384, 0.7786, 0.4218], ["O", 0.5311, 0.2952, 0.4481], ["Sc", 0.2019, 0.068, 0.5961], ["Sc", 0.3484, 0.4219, 0.5908], ["Sc", 0.7906, 0.8794, 0.4363], ["O", 0.3085, 0.6222, 0.4741], ["O", 0.6377, 0.1347, 0.5244], ["O", 0.9613, 0.1955, 0.8454], ["Sc", 0.6661, 0.5463, 0.5467], ["O", 0.1458, 0.9583, 0.6712], ["Sc", 0.2812, 0.496, 0.8146], ["O", 0.0285, 0.0844, 0.5908], ["O", 0.7519, 0.8945, 0.6171], ["O", 0.0287, 0.6578, 0.7073], ["O", 0.6049, 0.4839, 0.6749], ["Sc", 0.5109, 0.6859, 0.5003], ["O", 0.5292, 0.6196, 0.5985], ["H", 0.4712, 0.6542, 0.2445], ["H", 0.5349, 0.8904, 0.2794], ["H", 0.3981, 0.8289, 0.2036], ["H", 0.0309, 0.2338, 0.2727], ["H", 0.7504, 0.6783, 0.9057], ["H", 0.5813, 0.8068, 0.862], ["H", 0.1907, 0.4479, 0.9173], ["H", 0.0401, 0.2662, 0.8691]]}, "structure_after_r2scan": {"lattice_angstrom": [[10.97, 0.0, 0.0], [-5.485, 9.5, 0.0], [0.0, 0.0, 23.386]], "sites_fractional": [["W", 0.1838, 0.7476, 0.0622], ["S", 0.8518, 0.4163, 0.995], ["S", 0.8503, 0.4131, 0.1297], ["W", 0.351, 0.0822, 0.0616], ["S", 0.0165, 0.7469, 0.9954], ["S", 0.0183, 0.7485, 0.1299], ["W", 0.1842, 0.248, 0.0625], ["S", 0.8507, 0.9134, 0.9951], ["S", 0.8511, 0.9143, 0.1296], ["W", 0.3515, 0.581, 0.0624], ["S", 0.0172, 0.2471, 0.9957], ["S", 0.017, 0.2474, 0.1297], ["W", 0.5175, 0.9137, 0.0614], ["S", 0.1845, 0.5813, 0.9958], ["S", 0.1841, 0.581, 0.1295], ["W", 0.5172, 0.4137, 0.0637], ["S", 0.1837, 0.0817, 0.9949], ["S", 0.1845, 0.0811, 0.1294], ["W", 0.6844, 0.7473, 0.0625], ["S", 0.3524, 0.4142, 0.9959], ["S", 0.3501, 0.4144, 0.1304], ["W", 0.8509, 0.0807, 0.0624], ["S", 0.5181, 0.7464, 0.9947], ["S", 0.5187, 0.7483, 0.1288], ["W", 0.6842, 0.2478, 0.0619], ["S", 0.3501, 0.9144, 0.9945], ["S", 0.3513, 0.9162, 0.1279], ["W", 0.8508, 0.581, 0.0634], ["S", 0.5179, 0.2493, 0.995], ["S", 0.5177, 0.2463, 0.1297], ["W", 0.0176, 0.9145, 0.0623], ["S", 0.6826, 0.5788, 0.9968], ["S", 0.6843, 0.5814, 0.1306], ["W", 0.0173, 0.4141, 0.0624], ["S", 0.6848, 0.0813, 0.9946], ["S", 0.6834, 0.0802, 0.1289], ["O", 0.7175, 0.4589, 0.7862], ["Sc", 0.6368, 0.2974, 0.3705], ["O", 0.682, 0.2689, 0.7035], ["O", 0.3949, 0.0507, 0.6138], ["Sc", 0.065, 0.1365, 0.3664], ["Sc", 0.4241, 0.6979, 0.6426], ["Sc", 0.9523, 0.4626, 0.3274], ["Sc", 0.2687, 0.7607, 0.5252], ["O", 0.0769, 0.5899, 0.5158], ["Sc", 0.021, 0.8313, 0.7328], ["O", 0.9704, 0.9404, 0.4748], ["Sc", 0.6958, 0.0917, 0.6964], ["O", 0.9062, 0.4642, 0.6296], ["O", 0.4986, 0.5955, 0.2671], ["O", 0.8314, 0.691, 0.5988], ["Sc", 0.0249, 0.2084, 0.7586], ["O", 0.0267, 0.6629, 0.2961], ["O", 0.1838, 0.3986, 0.8925], ["Sc", 0.7472, 0.0831, 0.8312], ["O", 0.8182, 0.5047, 0.5213], ["O", 0.7633, 0.6407, 0.8701], ["O", 0.5182, 0.9156, 0.6681], ["O", 0.1654, 0.3162, 0.4277], ["Sc", 0.2754, 0.075, 0.3267], ["O", 0.2225, 0.8886, 0.7593], ["O", 0.5514, 0.6942, 0.7171], ["O", 0.0394, 0.0203, 0.754], ["O", 0.4553, 0.7861, 0.5565], ["Sc", 0.6335, 0.97, 0.5775], ["O", 0.2102, 0.7026, 0.6149], ["O", 0.3275, 0.9248, 0.334], ["O", 0.2246, 0.2371, 0.3054], ["O", 0.4438, 0.4575, 0.5089], ["O", 0.8148, 0.0793, 0.7539], ["Sc", 0.9944, 0.6471, 0.5826], ["Sc", 0.8012, 0.4987, 0.7046], ["O", 0.0296, 0.4634, 0.4101], ["O", 0.2867, 0.1543, 0.5167], ["O", 0.3439, 0.6889, 0.8233], ["Sc", 0.8653, 0.8787, 0.5542], ["Sc", 0.1488, 0.945, 0.4625], ["Sc", 0.4211, 0.4325, 0.7193], ["O", 0.2389, 0.298, 0.7617], ["Sc", 0.67, 0.6556, 0.7953], ["O", 0.648, 0.8377, 0.8293], ["O", 0.0566, 0.9567, 0.3307], ["O", 0.7045, 0.7051, 0.4972], ["O", 0.424, 0.4887, 0.3761], ["O", 0.6326, 0.107, 0.3976], ["Sc", 0.1634, 0.6767, 0.7888], ["O", 0.3146, 0.2417, 0.6465], ["O", 0.8085, 0.7026, 0.7287], ["O", 0.4745, 0.5096, 0.8005], ["O", 0.7334, 0.2607, 0.8501], ["O", 0.0205, 0.285, 0.678], ["O", 0.3615, 0.7107, 0.3584], ["O", 0.1491, 0.5032, 0.3065], ["Sc", 0.2338, 0.1164, 0.7269], ["O", 0.9099, 0.2838, 0.517], ["Sc", 0.5089, 0.2474, 0.6524], ["Sc", 0.11, 0.4242, 0.4907], ["O", 0.5837, 0.3199, 0.5728], ["O", 0.8098, 0.4984, 0.3781], ["O", 0.7713, 0.1562, 0.617], ["O", 0.8594, 0.0674, 0.3988], ["Sc", 0.4483, 0.9063, 0.3965], ["Sc", 0.2947, 0.8733, 0.6719], ["O", 0.4798, 0.2623, 0.3179], ["O", 0.7747, 0.2811, 0.3119], ["Sc", 0.5969, 0.2361, 0.7839], ["O", 0.6047, 0.9038, 0.3072], ["Sc", 0.9802, 0.2089, 0.5993], ["Sc", 0.941, 0.7524, 0.3448], ["Sc", 0.4098, 0.394, 0.3007], ["O", 0.353, 0.9342, 0.469], ["Sc", 0.7601, 0.0987, 0.3295], ["Sc", 0.2364, 0.5074, 0.382], ["O", 0.7608, 0.973, 0.5129], ["O", 0.5688, 0.0335, 0.779], ["O", 0.16, 0.3672, 0.5643], ["O", 0.4389, 0.2321, 0.7406], ["Sc", 0.2374, 0.722, 0.2965], ["Sc", 0.113, 0.5004, 0.6833], ["O", 0.116, 0.4607, 0.7687], ["O", 0.1272, 0.854, 0.5451], ["O", 0.7546, 0.7503, 0.3625], ["Sc", 0.3518, 0.3094, 0.4456], ["Sc", 0.6932, 0.6982, 0.6576], ["Sc", 0.5554, 0.7056, 0.347], ["Sc", 0.7742, 0.1273, 0.465], ["O", 0.5735, 0.8098, 0.4268], ["Sc", 0.9369, 0.5642, 0.4486], ["Sc", 0.8263, 0.4845, 0.8569], ["O", 0.9533, 0.1601, 0.2974], ["Sc", 0.7763, 0.3211, 0.5671], ["Sc", 0.4692, 0.1477, 0.5102], ["Sc", 0.4833, 0.8129, 0.7639], ["O", 0.0157, 0.6172, 0.8472], ["O", 0.3038, 0.7102, 0.7142], ["O", 0.3043, 0.4912, 0.6633], ["O", 0.3836, 0.7696, 0.2355], ["O", 0.2377, 0.1142, 0.4053], ["O", 0.0384, 0.7583, 0.419], ["O", 0.5272, 0.2827, 0.4449], ["Sc", 0.2004, 0.045, 0.5912], ["Sc", 0.3415, 0.3992, 0.5901], ["Sc", 0.7846, 0.862, 0.4348], ["O", 0.2986, 0.6079, 0.4703], ["O", 0.6345, 0.1236, 0.5227], ["O", 0.9566, 0.1768, 0.8461], ["Sc", 0.6548, 0.5318, 0.5437], ["O", 0.1408, 0.9329, 0.6655], ["Sc", 0.2776, 0.478, 0.8186], ["O", 0.0203, 0.0546, 0.5912], ["O", 0.7281, 0.8743, 0.6184], ["O", 0.0146, 0.6298, 0.7196], ["O", 0.6051, 0.4692, 0.6746], ["Sc", 0.4966, 0.6701, 0.498], ["O", 0.5257, 0.5989, 0.5973], ["H", 0.4589, 0.6401, 0.2431], ["H", 0.5334, 0.8714, 0.2764], ["H", 0.3915, 0.8336, 0.2057], ["H", 0.0165, 0.2156, 0.2674], ["H", 0.8218, 0.7198, 0.8945], ["H", 0.5886, 0.7938, 0.8625], ["H", 0.154, 0.4612, 0.9083], ["H", 0.0265, 0.2479, 0.872]]}, "definitions": "The barrier for holes is the channel's valence edge less the insulator's, and that for electrons is the insulator's conduction edge less the channel's. By our own rule, the glass's valence edge passes over one filled level for every 20 anions, which in oxides usually puts it 0.2 to 0.7 eV under the highest, and with nitrogen can put it further. Its conduction edge passes over up to as many empty levels that are spread over fewer than ten atoms.", "run_times": ["r²SCAN and HSE06 on the channel in our DFT code, 2 runs (3 to 12 atoms): 22 to 28 s each on 16 vCPUs (AMD EPYC, Intel Xeon).", "melt, quench and vibrations of the glass with PET-MAD, 6 runs (105 atoms): 959 to 2,937 s each on 4 vCPUs (AMD EPYC, Intel Xeon).", "r²SCAN relaxation of the glass in our DFT code, 6 runs (105 atoms): 75 to 466 s each on 16 vCPUs (AMD EPYC, Intel Xeon).", "levels of the glass in our DFT code, once with HSE06 and twice with dielectric-dependent PBE0, 6 runs (105 atoms): 253 to 497 s each on 16 vCPUs (AMD EPYC).", "melt and quench of the film with PET-MAD, 16 runs (127 atoms): 1,315 to 2,535 s each on 4 vCPUs (AMD EPYC, Intel Xeon).", "relaxation of the sheet on the film with PET-MAD and D3, 16 runs (163 atoms): 338 to 581 s each on 4 vCPUs (AMD EPYC).", "r²SCAN+rVV10 relaxation of the stack in our DFT code, 16 runs (163 atoms): 59 to 122 s each on 16 vCPUs (AMD EPYC, Intel Xeon)."]}